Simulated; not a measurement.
{"formula": "CaBi2O(BO3)2", "space_group": "Pnma", "property": "dielectric response", "method": {"name": "r²SCAN perturbation theory for the field, and r²SCAN+rVV10 finite displacements for the vibrations, at 0 K", "program": "dft", "known_error": "In our tests of r²SCAN on salts of Pb or Bi, without spin–orbit coupling, the static permittivity was typically 17% from the measured one and up to 68% (12 crystals), and no electronic permittivity under 10 was compared with a measurement."}, "notes": ["The indices and the reflectance, at normal incidence, hold well below the gap and above the vibrations, and the polarisability is by Clausius and Mossotti's relation. A single permittivity is a mean over directions, and the single index and the reflectance follow from the mean electronic permittivity. The principal indices are listed lowest first, and the birefringence is their spread.", "Tensors have x along a and y in the plane of a and b, and a Born tensor is that of the atom at its site's listed position, with a row for each direction of the field. An element's sites are numbered in the structure's order.", "The listed frequencies are harmonic, at Γ and transverse, with each degenerate set given once. Stability away from Γ wasn't calculated.", "The remaining notes are on the crystal's structure and ground state.", "Without spin–orbit coupling, a wide gap in r²SCAN+rVV10 of an oxide of Bi is typically within about 10% of the measured edge of absorption.", "With spin–orbit coupling a gap in r²SCAN+rVV10 is usually too narrow, so it needn't be nearer the real one than the gap without."], "caution": "The crystal's structure or ground state is in some doubt; see the notes after the results.", "structure": {"cell": {"a": 8.856, "b": 12.453, "c": 5.443}, "sites": [["Ca", "4c", 0.168, 0.25, 0.0462], ["Bi", "8d", 0.1711, 0.589, 0.0611], ["B", "8d", 0.017, 0.1191, 0.5106], ["O", "4c", 0.366, 0.25, 0.4682], ["O", "8d", 0.0933, 0.1094, 0.2952], ["O", "8d", 0.1028, 0.1212, 0.7259], ["O", "8d", 0.1366, 0.6219, 0.4636]], "relaxed_in": "r²SCAN+rVV10", "starting_structure": "a calculated one from the Materials Project"}, "values": {"static_permittivity": 19.3, "electronic_permittivity": 4.29, "ionic_permittivity": 15.0, "refractive_index": 2.07, "principal_refractive_indices": [1.999, 2.056, 2.158], "birefringence": 0.158, "reflectance_below_the_gap": 0.122, "electronic_polarisability_Å3_per_formula_unit": 18.7, "static_permittivity_tensor": [[24.4, 0, 0], [0, 12.7, 0], [0, 0, 20.8]], "electronic_permittivity_tensor": [[4.66, 0, 0], [0, 4.0, 0], [0, 0, 4.23]], "born_charges_e": [{"site": "Ca", "mean": 2.55, "tensor": [[2.34, 0, -0.1], [0, 2.69, 0], [-0.13, 0, 2.62]]}, {"site": "Bi", "mean": 4.28, "tensor": [[4.65, -0.1, -0.53], [-0.25, 4.06, -0.54], [-0.32, -0.17, 4.14]]}, {"site": "B", "mean": 1.94, "tensor": [[3.04, -0.02, -0.09], [-0.07, 0.58, 0.22], [-0.62, 0.15, 2.2]]}, {"site": "O1", "mean": -2.35, "tensor": [[-1.46, 0, -0.01], [0, -4.27, 0], [0.06, 0, -1.31]]}, {"site": "O2", "mean": -2.19, "tensor": [[-2.39, 0.16, 0.07], [0.12, -1.58, -0.21], [-0.13, -0.05, -2.6]]}, {"site": "O3", "mean": -2.09, "tensor": [[-3.11, 0.12, 0.19], [-0.05, -1.05, -0.12], [0.2, -0.1, -2.11]]}, {"site": "O4", "mean": -2.04, "tensor": [[-2.63, 0.06, 0.42], [-0.05, -1.22, 0.03], [0.38, -0.2, -2.27]]}], "infrared_active_frequencies_cm-1": [58, 88, 93, 100, 111, 115, 117, 124, 133, 139, 140, 159, 182, 184, 186, 211, 218, 235, 235, 236, 262, 265, 280, 280, 290, 308, 310, 325, 325, 334, 346, 348, 380, 581, 586, 596, 626, 632, 641, 661, 687, 718, 728, 925, 944, 948, 1207, 1215, 1247, 1344, 1352, 1418], "permittivity_that_each_adds": [0.08, 0.57, 0.6, 0.05, 0.02, 1.25, 1.36, 0.34, 0.46, 1.91, 3.42, 0.53, 0.0, 0.64, 0.02, 0.89, 0.0, 0.0, 0.41, 0.03, 0.0, 0.28, 0.24, 0.0, 0.32, 0.02, 0.01, 0.21, 0.15, 0.16, 0.08, 0.05, 0.01, 0.01, 0.01, 0.06, 0.03, 0.08, 0.28, 0.01, 0.08, 0.0, 0.0, 0.0, 0.0, 0.0, 0.0, 0.07, 0.09, 0.0, 0.12, 0.04], "other_optical_frequencies_cm-1": [36, 58, 59, 62, 62, 64, 69, 70, 84, 87, 90, 94, 97, 103, 113, 123, 125, 132, 135, 139, 140, 142, 153, 176, 178, 180, 183, 190, 195, 198, 204, 209, 217, 227, 233, 234, 240, 265, 268, 269, 270, 272, 285, 296, 297, 303, 305, 309, 312, 320, 336, 339, 345, 364, 370, 374, 577, 582, 585, 590, 591, 605, 617, 621, 625, 665, 673, 678, 687, 691, 725, 748, 750, 755, 922, 927, 931, 947, 950, 1200, 1208, 1219, 1231, 1233, 1335, 1341, 1346, 1370, 1375], "highest_polar_longitudinal_frequency_cm-1": 1443}, "ground_state": {"method": "r²SCAN+rVV10", "program": "dft", "energy_above_hull_meV_per_atom": 0, "magnetic_order": "none"}, "notes_on_the_results": {"notes": ["Light that passes straight through the layers has indices of 2.056 and 2.158, which differ by 0.101.", "For a field straight across the layers the static permittivity is 12.7. Of the 15.0 that the ions add to the mean permittivity, 3.42 comes from the vibration at 140 cm⁻¹ (kinetic energy 68% O, 18% Bi and 12% Ca), 1.91 from that at 139 cm⁻¹ (57% O and 25% Bi) and 1.36 from that at 117 cm⁻¹ (74% O, 12% B and 11% Bi). The lowest vibration that adds 0.1 or more is at 88 cm⁻¹ (78% Bi and 14% O), and adds 0.57. The polar vibrations' mean frequency, weighted by what each adds and taken over inverse squares, is 141 cm⁻¹.", "The lowest optical vibration's kinetic energy is 69% Bi and 19% O, and the highest one's 74% B and 26% O.", "The structure's symmetry forbids piezoelectricity.", "The remaining notes are on the crystal's structure and ground state.", "The ground state's band edges weren't searched for again with spin–orbit coupling, so its gap with that may be too wide."]}, "run_times": {"this_property": ["r²SCAN+rVV10 finite-difference Γ-point phonons with their ground state (48 atoms, 24 k-points): 9.8 min on 16 vCPUs (Intel Xeon).", "r²SCAN DFPT permittivity and Born charges with their ground state (48 atoms, 24 k-points, further k-points of its own for the field's response): 2.5 min on 4 vCPUs (AMD EPYC 9R45).", "Together these used 2.8 vCPU-hours."]}}